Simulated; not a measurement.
{"formula": "K3AlF6", "space_group": "I4/m", "property": "relaxed structure and ground state", "method": {"name": "optB88-vdW", "program": "VASP 6.6.1", "in_general": "The crystal is relaxed with density functional theory in VASP, a plane-wave PAW code, using optB88-vdW, a nonlocal van der Waals functional, with spin. DFT starts from a learned potential's guess (PET-MAD or PET-OMat) where that lies near the starting structure, and from the starting structure too where the guess goes far. A few collinear magnetic orders are tried wherever a moment survives, and the relaxation keeps the starting symmetry unless such an order lowers it. All this is at 0 K, for perfectly ordered crystals, without zero-point energy, spin–orbit coupling or a Hubbard U. VASP gives the energies, forces and stresses, and our own optimiser moves the atoms and the cell, with the stress corrected for the finite cutoff.", "caveats": ["This is β-K₃AlF₆, which is stable only when hot. The form at room temperature is a far larger superstructure, with other rotations of the AlF₆ octahedra."]}, "structure": {"cell": {"a": 13.297, "c": 8.597}, "sites": [["K", "2a", 0, 0, 0], ["K", "4d", 0, 0.5, 0.25], ["K", "8h", 0.2371, 0.4119, 0], ["K", "16i", 0.1062, 0.2148, 0.2262], ["Al", "2b", 0, 0, 0.5], ["Al", "8h", 0.0923, 0.6956, 0], ["F", "4e", 0, 0, 0.2894], ["F", "8h", 0.0394, 0.3478, 0], ["F", "8h", 0.0459, 0.8236, 0], ["F", "8h", 0.1357, 0.5679, 0], ["F", "8h", 0.2221, 0.7446, 0], ["F", "8h", 0.3753, 0.5621, 0], ["F", "16i", 0.0939, 0.6978, 0.2139]], "relaxed_in": "optB88-vdW", "starting_structure": "a calculated one from the Materials Project", "before_relaxation": {"space_group": "I4/m", "cell": {"a": 13.239, "c": 8.56}, "sites": [["K", "2a", 0, 0, 0], ["K", "4d", 0, 0.5, 0.25], ["K", "8h", 0.2368, 0.412, 0], ["K", "16i", 0.1064, 0.2148, 0.226], ["Al", "2b", 0, 0, 0.5], ["Al", "8h", 0.0927, 0.6957, 0], ["F", "4e", 0, 0, 0.2902], ["F", "8h", 0.0385, 0.3467, 0], ["F", "8h", 0.0479, 0.8236, 0], ["F", "8h", 0.1353, 0.5682, 0], ["F", "8h", 0.2222, 0.7432, 0], ["F", "8h", 0.3762, 0.5618, 0], ["F", "16i", 0.0942, 0.6976, 0.2126]]}}, "values": {"volume_Å3_per_atom": 15.2, "density_g_per_cm3": 2.82, "formation_energy_eV_per_atom": -3.41, "band_gap_eV": 6.74, "least_direct_gap_eV": 6.74, "magnetic_order": "none"}, "notes_on_the_results": {"notes": ["Relaxed K₃AlF₆: space group I4/m, 50 atoms in the primitive cell, 15.20 Å³ per atom, 2.82 g/cm³", "Neighbours: K1 has 6 F (4 at 2.42 and 2 at 2.49 Å) [KF₆ octahedron]. K2 has 12 F (4 at 2.93, 4 at 2.95 and 4 at 3.00 Å) [KF₁₂ cuboctahedron]. K3 has 7 F at 2.47 to 2.76 Å [distorted KF₇ pentagonal bipyramid]. K4 has 11 F at 2.71 to 3.23 Å. Al1 and Al2 have 6 F at 1.79 to 1.85 Å [AlF₆ octahedron]. F1 and F4 have 1 Al at 1.79 to 1.81 Å and 5 K (1 at 2.47 to 2.49 and 4 at 2.95 to 3.23 Å). F2 and F5 have 1 Al at 1.84 to 1.85 Å and 5 K at 2.54 to 3.10 Å. F3 and F7 have 1 Al at 1.81 to 1.84 Å and 5 K (1 at 2.42 to 2.52 and 4 at 2.85 to 3.11 Å). F6 has 1 Al at 1.85 Å and 4 K at 2.71 Å. The shortest K–Al distance is 3.49 Å and K–K 3.55 Å.", "Formation energy: −3.410 eV per atom, from bcc K (space group Im-3m), fcc Al (space group Fm-3m) and F₂ molecules.", "Magnetism: no moments survive from a start with parallel spins.", "Band gap (optB88-vdW): 6.74 eV, direct, at Γ."]}, "run_times": {"this_calculation": ["The learned potential PET-MAD, first guess at the structure, which DFT may not use (50 atoms): 13 s on 4 vCPUs (Intel Xeon).", "VASP, optB88-vdW single point, 2 runs (50 atoms): 4.1 min (3×3×3 k-mesh, spin-polarised, light settings) and 4.7 min (32 k-points) on 32 vCPUs (AMD EPYC).", "The learned potential PET-OMat, finite-difference Hessian to precondition DFT's relaxation (50 atoms): 13 s on 4 vCPUs (Intel Xeon).", "VASP, optB88-vdW relaxation (50 atoms, 3×3×3 k-mesh, 3 steps): 8.4 min on 32 vCPUs (AMD EPYC).", "VASP, optB88-vdW single point with band energies (50 atoms, 3×3×3 k-mesh, bands at 42 k-points): 18 min on 32 vCPUs (AMD EPYC).", "Together these used 19 vCPU-hours."]}}